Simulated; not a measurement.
{"formula": "BaPoTeO6", "space_group": "P312", "property": "effective masses", "method": {"name": "r²SCAN without spin–orbit coupling or phonons, as the bare bands' conductivity masses, averaged over each edge's carriers at 300 K", "program": "The DFT code and BoltzTraP2 26.3.1"}, "notes": ["A carrier's mass is the harmonic mean over directions.", "The distance to the next band is the least at one k-point, among the states within 0.1 eV of the edge.", "Spin–orbit coupling on its heavy atoms can change the masses markedly.", "Coordinates of k are in the reciprocal axes of the conventional cell.", "The remaining notes are on the crystal's structure and ground state.", "Nearly all the compounds of Po from which the hull is built are copies of like elements' compounds, so a missing competing phase is likelier than usual.", "Without spin–orbit coupling, the gap in r²SCAN of a compound of Pb, Bi or Po can be far wider than the real one, as it is in PbTe and Bi₂Te₃.", "With spin–orbit coupling a gap in r²SCAN is usually too narrow, so it needn't be nearer the real one than the gap without."], "caution": "Some of these results are doubtful; see the notes after them.", "structure": {"cell": {"a": 5.652, "c": 5.603}, "sites": [["Ba", "1a", 0, 0, 0], ["Po", "1d", "1/3", "2/3", 0.5], ["Te", "1f", "2/3", "1/3", 0.5], ["O", "6l", 0.3984, 0.0406, 0.6987]], "relaxed_in": "r²SCAN", "starting_structure": "a guess, made by putting other elements into another crystal's structure, with its cell estimated from like compounds, by learned potentials and a fit to DFT's volumes"}, "values": {"electron_mass_mₑ": 1.5, "electron_masses_by_direction_mₑ": {"in the ab plane": 1.1, "along c": 4.0}, "electron_density_of_states_mass_mₑ": 1.6, "effective_density_of_conduction_states_at_300_K_per_cm3": 5.1e+19, "conduction_bottom_at": "A", "distance_to_the_next_conduction_band_eV": 0.63, "hole_mass_mₑ": 4.8, "hole_masses_by_direction_mₑ": {"in the ab plane": 3.8, "along c": 10}, "hole_density_of_states_mass_mₑ": 5.9, "effective_density_of_valence_states_at_300_K_per_cm3": 3.6e+20, "valence_top_at": "near k = (0.33, 0.33, 0.37)", "distance_to_the_next_valence_band_eV": 0.89}, "ground_state": {"method": "r²SCAN", "program": "dft", "energy_above_hull_meV_per_atom": 26, "magnetic_order": "none"}, "notes_on_the_results": {"on_the_method": {"known_error": "We have no test on bands as narrow as its holes', whose masses depend strongly on the functional, and whose real carriers often hop as small polarons."}}, "run_times": {"this_property": ["r²SCAN single point with band energies, 3 runs (9 atoms, 4×4×4 k-mesh): from 14 s (bands at 9 k-points) to 38 s (bands at 65 k-points) on 4 vCPUs (Intel Xeon), summing to 67 s.", "r²SCAN single point with band energies, 3 runs (9 atoms, 4×4×4 k-mesh): from 10 s (bands at 320 k-points) to 20 s (bands at 231 k-points) on 16 vCPUs, summing to 49 s.", "BoltzTraP2, band interpolation and Boltzmann transport (9 atoms, 3 bands, 265 irreducible k-points): 5 s on 4 vCPUs (AMD EPYC).", "Together these used 18 vCPU-minutes."]}}